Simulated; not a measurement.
{"subject": "A step of wet etching: the Si–O bond of SiF₃–OSi(OH)₃, attacked in water by OH⁻, with 3 further water molecules", "context": "The cluster is a free molecule that stands for one site of SiO₂, with no lattice to hold it. The etchant is met in TMAH, KOH and ammonia baths. Clusters and etchants are crossed systematically, so this needn't be a workable etch, and one step's rate isn't a film's etch rate.", "cluster_smiles": "O[Si](O)(O)[O:2][Si:1](F)(F)F", "etchant_smiles": "[OH-:3]", "numbered_atoms": "1 is the centre, 2 leaves it, and 3 or an atom like it attacks. Protons on N, O, S and halogens are free to move, so the names are of the starting forms.", "total_charge": -1, "method": {"search": "A learned potential (OrbMol-v2), with a correction for the solvent that we fitted to DFT, searched at random for the complexes, intermediates and saddles, with protons passing directly or by way of the other molecules. It kept only paths on which the named etchant breaks the named bond, though a water may bind the centre too, and which leave the cluster's other bonds whole. So an attack by another of the molecules, on another bond or on a capping group may be faster. Most of that search ran on a quicker network that we taught to copy the potential, which then refined the lowest. All structures are closed shells, so no path by way of radicals, or of the solid's own electrons and holes, was searched.", "structures_and_vibrations": "B3LYP-D4 in PySCF, in a C-PCM continuum of water with SMD's radii (but at least 2 Å for metals), then converged the lowest candidates, followed each saddle downhill to both its ends by relaxations in short steps, and gave the vibrations, by differences of its forces. Its basis is def2-SVP on H to F, and def2-TZVP on heavier atoms without the main groups' f functions, with diffuse functions on N, chalcogens and halogens. Every structure, vibration and energy here is from DFT or beyond. ", "energies": "Final energies are single points by PySCF, in the def2-TZVPD basis with density fitting, in SMD's continuum of water at 25 °C, with SMD18's radii for Br and I and at least 2 Å for each metal. Elements past Kr have def2's scalar-relativistic core potentials, and there is no other relativity, no spin–orbit coupling and no counterpoise correction. The second continuum is C-PCM, with 1.2 times the van der Waals radii (1.32 Å for H, and at least 2.4 Å for metals) and no surface tensions. The values in a vacuum are on the same structures. There most ions with two or more negative charges don't bind their last electrons, which only the basis holds in. CCSD(T) is a composite estimate of its basis limit in a vacuum, with ωB97M-V's solvation energy added: Hartree–Fock in quadruple zeta, MP2's correlation extrapolated from triple and quadruple zeta (both by PySCF), and Psi4's DLPNO-CCSD(T) less its local MP2 in triple zeta, with its normal cut-offs, but for a tight one on pairs and looser ones on triples. The bases are jun-cc-pV(n+d)Z for H, B to F and Al to Cl, cc-pwCVnZ for the d block, and aug-cc-pwCVnZ less its highest diffuse shell for the heavier p block, with core potentials from Cu on. The d block's outer cores and the heavier p block's d shells are correlated, and other cores are frozen. On 14 small reactions of ours, the local approximation was 0.014 eV (0.6% of their mean size) from canonical CCSD(T) on average, and at most 0.04 eV (3%), and bound every complex a little too weakly.", "charges_and_bond_orders": "Charges, Wiberg's bond orders (both in intrinsic atomic orbitals) and frontier levels are ωB97M-V's in SMD. Atoms are numbered by their lines in that point's own structure, and angles are in degrees.", "free_energies": "A free energy adds to each method's energy the zero-point and thermal terms of a rigid rotor and harmonic oscillator, with Grimme's free-rotor entropy for soft modes, at 1 mol/L. Each state is the lowest arrangement that was found for it, with no symmetry number or entropy of conformers, so values are for one bond. Changes of conformer and of hydrogen bonds, the moves of protons away from an intermediate's centre or within the reactants' and products' complexes, and a metal's uptake of water are all taken to be fast.", "barriers_and_rates": "The barrier is the largest rise in free energy along the path, from the separate reactants, their complex, or any intermediate that is reached before that rise's top. B3LYP-D4, with estimated thermal terms, judges which minima off the path are so reached. But where such a minimum seemed deep enough to raise the barrier, and its way in lay within about 30 kJ/mol of that top, ωB97M-V at 25 °C settles it for all methods. Every method's barrier is along the path that is lowest by ωB97M-V, which needn't be its own lowest. Rates are Eyring's, with no tunnelling or recrossing. The continuum is that of pure water at 25 °C at every temperature, which is a rough stand-in for a hot or concentrated bath, and its own entropy is counted in the energy. Bringing molecules together costs a gas's entropy here, so a barrier from the separate reactants probably grows too fast with temperature, by roughly 15 kJ/mol in 100 K, and these rates give no reliable activation energy."}, "known_errors": "These calculations missed their check against measurements, in every method. On 31 measured rates of molecules in water, ωB97M-V's barriers are 13 kJ/mol (17%) off on average, which is over a hundredfold in rate. It orders 49 of 53 clearly different pairs of molecules' rates rightly, but its differences are about as far off as the measured ones are large. Against 19 etch rates of Si, Ge and their compounds, each taken as one site's barrier, it's 27 kJ/mol (30%) off, and orders only 16 of 21 clear pairs rightly, so it doesn't predict selectivities. Its 22 activation energies are 30 kJ/mol (51%) too low on average. No molecule tested an oxidation, fluoride's attack on Si, or any bond of Si or Ge but Si–O, and nothing tested HfO₂, ZrO₂, a low-k film or any III–V compound but AlN. For Si–O bonds, ωB97M-V's barriers are 13 kJ/mol (19%) too high on average for four methylsiloxanes with H₃O⁺ and OH⁻, but 30 (30%) too low against six etch rates of silica. Water's own path also runs in such a bath, so a barrier above water's doesn't mean that this etchant slows the step. In our own tests, three new searches in place of the one, with an earlier and less thorough way of following them up, moved 102 barriers by 4 kJ/mol (6%) on average, 13 of them by over 10, and by at most 26. Converging and vibrating the structures again in a triple-zeta basis on every atom moved 21 smaller cases' barriers by 1.2 kJ/mol (1.4%) on average, and by at most 4. The forces leave out the grid's response. Adding it, on a finer grid, moved 34 structures' free energies by 0.3 kJ/mol on average (0.4% of a typical barrier), and by at most 3.", "separate_reactants": {"about": "The zero of every level is the cluster alone at 1 mol/L, and the etchant together with its waters at 1 mol/L, each in the continuum.", "cluster": {"centre": "Si6", "centre's_charge": 2.16, "centre's_neighbours": [{"atoms": "Si6–O5", "group": "O(Si), which leaves", "length_ang": 1.58, "bond_order": 0.79, "charge": -1.03, "hydrogen_bonds_accepted": 0}, {"atoms": "Si6–F7", "group": "F", "length_ang": 1.584, "bond_order": 0.66, "charge": -0.57, "hydrogen_bonds_accepted": 0, "angle_from_the_leaving_atom": 112}, {"atoms": "Si6–F8", "group": "F", "length_ang": 1.582, "bond_order": 0.67, "charge": -0.57, "hydrogen_bonds_accepted": 0, "angle_from_the_leaving_atom": 111}, {"atoms": "Si6–F9", "group": "F", "length_ang": 1.584, "bond_order": 0.66, "charge": -0.57, "hydrogen_bonds_accepted": 0, "angle_from_the_leaving_atom": 112}], "highest_filled_eV": -11.769, "lowest_empty_eV": 0.443, "imaginary_modes_counted_as_real_per_cm": ["36i"]}, "etchant_with_its_waters": {"molecules": "OH⁻ + 3 H₂O", "highest_filled_eV": -9.85}}, "mechanism": "associative: the centre takes a new group, and the bond breaks afterwards", "lowest_path_found": [{"point": "the reactants' complex", "molecules": "Si₂H₂O₄F₃⁻ + 4 H₂O", "free_energy_at_25_C_kJ_per_mol": {"ωB97M-V": -23.6, "PBE0-D3(BJ)": -25.6, "r²SCAN-D4": -28.8, "LC-ωPBE-D3(BJ)": -19.3, "CCSD(T)": -21.0, "ωB97M-V in C-PCM": -25.5}, "energy_without_thermal_terms_by_ωB97M-V_kJ_per_mol": -105.2, "centre": "Si6", "centre's_charge": 2.13, "centre's_neighbours": [{"atoms": "Si6–O5", "group": "O(Si), which leaves", "length_ang": 1.571, "bond_order": 0.85, "charge": -1.03, "hydrogen_bonds_accepted": 0}, {"atoms": "Si6–F7", "group": "F", "length_ang": 1.59, "bond_order": 0.65, "charge": -0.57, "hydrogen_bonds_accepted": 0, "angle_from_the_leaving_atom": 113}, {"atoms": "Si6–F8", "group": "F", "length_ang": 1.589, "bond_order": 0.66, "charge": -0.57, "hydrogen_bonds_accepted": 0, "angle_from_the_leaving_atom": 111}, {"atoms": "Si6–F9", "group": "F", "length_ang": 1.59, "bond_order": 0.65, "charge": -0.57, "hydrogen_bonds_accepted": 0, "angle_from_the_leaving_atom": 114}]}, {"point": "saddle 1", "what": "Between the two ends of its descents, Si6–O12 forms and H20 moves from O12 to O4.", "unstable_mode_per_cm": "9i", "that_mode_mostly_changes": ["Si6–O12"], "free_energy_at_25_C_kJ_per_mol": {"ωB97M-V": -19.4, "PBE0-D3(BJ)": -16.2, "r²SCAN-D4": -21.7, "LC-ωPBE-D3(BJ)": -13.8, "CCSD(T)": -13.6, "ωB97M-V in C-PCM": -22.8}, "energy_without_thermal_terms_by_ωB97M-V_kJ_per_mol": -96.9, "centre": "Si6", "centre's_charge": 2.08, "centre's_neighbours": [{"atoms": "Si6–O5", "group": "O(Si), which leaves", "length_ang": 1.591, "bond_order": 0.8, "charge": -1.02, "hydrogen_bonds_accepted": 0}, {"atoms": "Si6–F7", "group": "F", "length_ang": 1.623, "bond_order": 0.6, "charge": -0.6, "hydrogen_bonds_accepted": 0, "angle_from_the_leaving_atom": 103}, {"atoms": "Si6–F8", "group": "F", "length_ang": 1.598, "bond_order": 0.64, "charge": -0.58, "hydrogen_bonds_accepted": 0, "angle_from_the_leaving_atom": 119}, {"atoms": "Si6–F9", "group": "F", "length_ang": 1.599, "bond_order": 0.64, "charge": -0.57, "hydrogen_bonds_accepted": 0, "angle_from_the_leaving_atom": 119}, {"atoms": "Si6–O12", "group": "OH₂", "length_ang": 2.382, "bond_order": 0.19, "charge": -0.77, "hydrogen_bonds_accepted": 0, "angle_from_the_leaving_atom": 85}]}, {"point": "intermediate 1", "what": "an adduct", "molecules": "Si₂H₄O₅F₃⁻ + 3 H₂O", "free_energy_at_25_C_kJ_per_mol": {"ωB97M-V": -90.8, "PBE0-D3(BJ)": -83.2, "r²SCAN-D4": -87.9, "LC-ωPBE-D3(BJ)": -85.7, "CCSD(T)": -83.4, "ωB97M-V in C-PCM": -94.0}, "energy_without_thermal_terms_by_ωB97M-V_kJ_per_mol": -177.6, "centre": "Si6", "centre's_charge": 2.0, "centre's_neighbours": [{"atoms": "Si6–O5", "group": "O(Si), which leaves", "length_ang": 1.641, "bond_order": 0.69, "charge": -1.03, "hydrogen_bonds_accepted": 0}, {"atoms": "Si6–F7", "group": "F", "length_ang": 1.733, "bond_order": 0.48, "charge": -0.62, "hydrogen_bonds_accepted": 1, "angle_from_the_leaving_atom": 92}, {"atoms": "Si6–F8", "group": "F", "length_ang": 1.718, "bond_order": 0.48, "charge": -0.62, "hydrogen_bonds_accepted": 1, "angle_from_the_leaving_atom": 92}, {"atoms": "Si6–F9", "group": "F", "length_ang": 1.636, "bond_order": 0.6, "charge": -0.6, "hydrogen_bonds_accepted": 0, "angle_from_the_leaving_atom": 117}, {"atoms": "Si6–O10", "group": "OH", "length_ang": 1.673, "bond_order": 0.69, "charge": -0.89, "hydrogen_bonds_accepted": 1, "angle_from_the_leaving_atom": 122}]}, {"point": "saddle 2", "what": "Between the two ends of its descents, Si6–O10 forms.", "unstable_mode_per_cm": "34i", "that_mode_mostly_changes": ["Si6–O10"], "free_energy_at_25_C_kJ_per_mol": {"ωB97M-V": -52.2, "PBE0-D3(BJ)": -41.4, "r²SCAN-D4": -48.4, "LC-ωPBE-D3(BJ)": -44.6, "CCSD(T)": -41.5, "ωB97M-V in C-PCM": -59.6}, "energy_without_thermal_terms_by_ωB97M-V_kJ_per_mol": -142.5, "centre": "Si6", "centre's_charge": 1.99, "centre's_neighbours": [{"atoms": "Si6–O5", "group": "O(Si), which leaves", "length_ang": 1.695, "bond_order": 0.61, "charge": -1.04, "hydrogen_bonds_accepted": 0}, {"atoms": "Si6–F7", "group": "F", "length_ang": 1.645, "bond_order": 0.56, "charge": -0.62, "hydrogen_bonds_accepted": 0, "angle_from_the_leaving_atom": 99}, {"atoms": "Si6–F8", "group": "F", "length_ang": 1.698, "bond_order": 0.53, "charge": -0.64, "hydrogen_bonds_accepted": 0, "angle_from_the_leaving_atom": 165}, {"atoms": "Si6–F9", "group": "F", "length_ang": 1.677, "bond_order": 0.55, "charge": -0.63, "hydrogen_bonds_accepted": 0, "angle_from_the_leaving_atom": 90}, {"atoms": "Si6–O10", "group": "OH₂", "length_ang": 2.73, "bond_order": 0.09, "charge": -0.74, "hydrogen_bonds_accepted": 1, "angle_from_the_leaving_atom": 84}, {"atoms": "Si6–O12", "group": "OH", "length_ang": 1.715, "bond_order": 0.63, "charge": -0.88, "hydrogen_bonds_accepted": 1, "angle_from_the_leaving_atom": 89}]}, {"point": "intermediate 2", "what": "an adduct", "molecules": "Si₂H₆O₆F₃⁻ + 2 H₂O", "free_energy_at_25_C_kJ_per_mol": {"ωB97M-V": -61.1, "PBE0-D3(BJ)": -48.0, "r²SCAN-D4": -57.5, "LC-ωPBE-D3(BJ)": -55.1, "CCSD(T)": -47.2, "ωB97M-V in C-PCM": -65.0}, "energy_without_thermal_terms_by_ωB97M-V_kJ_per_mol": -154.8, "centre": "Si6", "centre's_charge": 1.94, "centre's_neighbours": [{"atoms": "Si6–O5", "group": "O(Si), which leaves", "length_ang": 1.728, "bond_order": 0.56, "charge": -1.05, "hydrogen_bonds_accepted": 0}, {"atoms": "Si6–F7", "group": "F", "length_ang": 1.713, "bond_order": 0.49, "charge": -0.62, "hydrogen_bonds_accepted": 1, "angle_from_the_leaving_atom": 94}, {"atoms": "Si6–F8", "group": "F", "length_ang": 1.708, "bond_order": 0.51, "charge": -0.65, "hydrogen_bonds_accepted": 0, "angle_from_the_leaving_atom": 175}, {"atoms": "Si6–F9", "group": "F", "length_ang": 1.703, "bond_order": 0.51, "charge": -0.65, "hydrogen_bonds_accepted": 0, "angle_from_the_leaving_atom": 91}, {"atoms": "Si6–O10", "group": "OH₂", "length_ang": 1.956, "bond_order": 0.35, "charge": -0.7, "hydrogen_bonds_accepted": 0, "angle_from_the_leaving_atom": 88}, {"atoms": "Si6–O12", "group": "OH", "length_ang": 1.743, "bond_order": 0.57, "charge": -0.89, "hydrogen_bonds_accepted": 1, "angle_from_the_leaving_atom": 91}]}, {"point": "saddle 3", "what": "Between the two ends of its descents, Si6–O5 breaks, H18 moves from O11 to O5, H19 moves from O13 to O11 and H23 moves from O10 to O13.", "unstable_mode_per_cm": "480i", "that_mode_mostly_changes": ["O13–H19", "O11–H19"], "free_energy_at_25_C_kJ_per_mol": {"ωB97M-V": -20.9, "PBE0-D3(BJ)": -14.4, "r²SCAN-D4": -29.7, "LC-ωPBE-D3(BJ)": -20.9, "CCSD(T)": 1.2, "ωB97M-V in C-PCM": -17.0}, "energy_without_thermal_terms_by_ωB97M-V_kJ_per_mol": -107.0, "centre": "Si6", "centre's_charge": 1.92, "centre's_neighbours": [{"atoms": "Si6–O5", "group": "O(Si), which leaves", "length_ang": 1.823, "bond_order": 0.47, "charge": -1.0, "hydrogen_bonds_accepted": 1}, {"atoms": "Si6–F7", "group": "F", "length_ang": 1.714, "bond_order": 0.49, "charge": -0.66, "hydrogen_bonds_accepted": 0, "angle_from_the_leaving_atom": 89}, {"atoms": "Si6–F8", "group": "F", "length_ang": 1.72, "bond_order": 0.5, "charge": -0.66, "hydrogen_bonds_accepted": 0, "angle_from_the_leaving_atom": 176}, {"atoms": "Si6–F9", "group": "F", "length_ang": 1.727, "bond_order": 0.47, "charge": -0.65, "hydrogen_bonds_accepted": 0, "angle_from_the_leaving_atom": 89}, {"atoms": "Si6–O10", "group": "OH", "length_ang": 1.786, "bond_order": 0.54, "charge": -0.87, "hydrogen_bonds_accepted": 1, "angle_from_the_leaving_atom": 88}, {"atoms": "Si6–O12", "group": "OH", "length_ang": 1.775, "bond_order": 0.56, "charge": -0.91, "hydrogen_bonds_accepted": 1, "angle_from_the_leaving_atom": 92}], "other_changing_bonds": [{"atoms": "O5–H18", "length_ang": 1.484, "bond_order": 0.2}, {"atoms": "O10–H23", "length_ang": 1.488, "bond_order": 0.21}, {"atoms": "O11–H18", "length_ang": 1.043, "bond_order": 0.63}, {"atoms": "O11–H19", "length_ang": 1.152, "bond_order": 0.47}, {"atoms": "O13–H19", "length_ang": 1.273, "bond_order": 0.36}, {"atoms": "O13–H23", "length_ang": 1.043, "bond_order": 0.63}]}, {"point": "the products' complex", "molecules": "SiH₂O₂F₃⁻ + SiH₄O₄ + 2 H₂O", "free_energy_at_25_C_kJ_per_mol": {"ωB97M-V": -80.7, "PBE0-D3(BJ)": -74.7, "r²SCAN-D4": -80.1, "LC-ωPBE-D3(BJ)": -75.3, "CCSD(T)": -72.9, "ωB97M-V in C-PCM": -85.0}, "energy_without_thermal_terms_by_ωB97M-V_kJ_per_mol": -168.3, "centre": "Si6", "centre's_charge": 2.0, "centre's_neighbours": [{"atoms": "Si6–O5", "group": "OH(Si), which leaves", "length_ang": 4.735, "bond_order": 0, "charge": -0.95, "hydrogen_bonds_accepted": 0}, {"atoms": "Si6–F7", "group": "F", "length_ang": 1.698, "bond_order": 0.51, "charge": -0.65, "hydrogen_bonds_accepted": 0}, {"atoms": "Si6–F8", "group": "F", "length_ang": 1.732, "bond_order": 0.47, "charge": -0.62, "hydrogen_bonds_accepted": 1}, {"atoms": "Si6–F9", "group": "F", "length_ang": 1.639, "bond_order": 0.59, "charge": -0.6, "hydrogen_bonds_accepted": 0}, {"atoms": "Si6–O10", "group": "OH", "length_ang": 1.68, "bond_order": 0.67, "charge": -0.88, "hydrogen_bonds_accepted": 1}, {"atoms": "Si6–O11", "group": "OH", "length_ang": 1.66, "bond_order": 0.71, "charge": -0.91, "hydrogen_bonds_accepted": 1}]}], "barrier": {"at_25_C_kJ_per_mol": {"ωB97M-V": 69.9, "PBE0-D3(BJ)": 68.9, "r²SCAN-D4": 58.2, "LC-ωPBE-D3(BJ)": 64.9, "CCSD(T)": 84.6, "ωB97M-V in C-PCM": 77.0}, "range_over_the_methods_kJ_per_mol": 26.4, "that_range_as_percent_of_ωB97M-V's_barrier": 38, "by_ωB97M-V_it_runs": "from intermediate 1 to saddle 3", "its_parts_by_ωB97M-V_kJ_per_mol": {"energy_in_a_vacuum": 144.7, "the_continuum": -74.0, "zero_point_energy": -10.0, "thermal_enthalpy": -7.0, "minus_T_times_entropy": 16.2}, "the_same_rise_by_the_structures'_B3LYP-D4_kJ_per_mol": 73.9}, "rates": [{"celsius": 25, "barrier_by_ωB97M-V_kJ_per_mol": 69.9, "log10_of_the_rate_per_second_with_1_mol_per_L_of_etchant": {"ωB97M-V": 0.5, "PBE0-D3(BJ)": 0.7, "r²SCAN-D4": 2.6, "LC-ωPBE-D3(BJ)": 1.4, "CCSD(T)": -2.0, "ωB97M-V in C-PCM": -0.7}}, {"celsius": 80, "barrier_by_ωB97M-V_kJ_per_mol": 72.5, "log10_of_the_rate_per_second_with_1_mol_per_L_of_etchant": {"ωB97M-V": 2.1, "PBE0-D3(BJ)": 2.3, "r²SCAN-D4": 3.9, "LC-ωPBE-D3(BJ)": 2.9, "CCSD(T)": 0.0, "ωB97M-V in C-PCM": 1.1}}], "net_reaction": {"about": "That bond's reaction with the neutral reagent, between separate molecules in the continuum with no explicit water, each at 1 mol/L but for water, which is pure. Against eight measured equilibria, ωB97M-V's net reactions are 28 kJ/mol (109%) too favourable for the four in which HF replaces a borate's OH, and 6 (47%) off on average for the rest.", "smiles": "O + O[Si](O)(O)O[Si](F)(F)F >> O[Si](F)(F)F + O[Si](O)(O)O", "free_energy_at_25_C_kJ_per_mol": {"ωB97M-V": -0.7, "PBE0-D3(BJ)": -0.2, "r²SCAN-D4": -0.9, "LC-ωPBE-D3(BJ)": 1.0, "CCSD(T)": 1.4, "ωB97M-V in C-PCM": 0.6}, "energy_without_thermal_terms_by_ωB97M-V_kJ_per_mol": 16.5}, "other_saddles_or_held_points": {"about": "These are the structures' own B3LYP-D4 energies, with no thermal terms, above the reactants' complex. None is on the paths above.", "list": [{"between": ["the reactants' complex", "an adduct"], "is_a_saddle": true, "energy_kJ_per_mol": 6.3, "changing_bonds_ang": ["Si–O 2.24"]}, {"between": ["intermediate 2", "an adduct"], "is_a_saddle": true, "energy_kJ_per_mol": 9.7, "changing_bonds_ang": ["O–H 1.48", "O–H 1.04", "O–H 1.15", "O–H 1.49", "O–H 1.28", "O–H 1.04"]}, {"between": ["the products' complex", "an adduct"], "is_a_saddle": true, "energy_kJ_per_mol": 18.8, "changing_bonds_ang": ["O–H 1.53", "O–Si 2.21", "O–H 1.03"]}, {"between": ["intermediate 1", "an adduct"], "is_a_saddle": true, "energy_kJ_per_mol": 20.7, "changing_bonds_ang": ["O–H 4.62"]}, {"between": ["intermediate 1", "an adduct"], "is_a_saddle": true, "energy_kJ_per_mol": 25.6, "changing_bonds_ang": ["O–H 1.21", "O–H 1.21"]}, {"between": ["the products' complex", "an adduct"], "is_a_saddle": true, "energy_kJ_per_mol": 34.4, "changing_bonds_ang": ["O–H 1.37", "O–Si 1.95", "O–H 1.09", "O–H 1.26", "O–H 1.17"]}, {"between": ["an adduct", "an adduct"], "is_a_saddle": true, "energy_kJ_per_mol": 37.6, "changing_bonds_ang": ["O–H 1.36", "O–H 1.10", "O–H 1.22", "O–H 1.20"]}]}, "starts_in_the_search": 9653, "doubts": ["Some of these results are doubtful; see the notes after them."], "series": ["Si–OSi(OH)₃, with OH or F on the centre, in which what changes is the number of F groups on the centre", "SiF–OSi(OH)₃, with F or OSi(OH)₃ on the centre, in which what changes is the number of OSi(OH)₃ groups on the centre", "SiF₃ bound to another Si through O, in which what changes is the group that leaves", "SiF₃ bound to a glass's dopant through O, in which what changes is the group that leaves", "MF₃–OM(OH)₃, in which what changes is the element M", "MF₃–OSi(OH)₃, in which what changes is the element M", "SiF₃–OSi(OH)₃ with each etchant"], "structures_ang": {"the separate cluster": ["O -0.281 1.280 1.276", "Si -0.908 -0.029 0.536", "O -2.305 0.234 -0.246", "O -1.263 -1.268 1.523", "O 0.275 -0.456 -0.522", "Si 1.671 -0.263 -1.237", "F 1.926 1.240 -1.670", "F 1.758 -1.148 -2.545", "F 2.882 -0.685 -0.307", "H -0.795 1.749 1.951", "H -2.367 0.950 -0.896", "H -0.592 -1.604 2.136"], "the reactants' complex": ["O -0.008 1.066 -2.428", "Si 0.412 0.957 -0.845", "O 1.028 2.434 -0.493", "O 1.296 -0.292 -0.437", "O -1.054 0.862 0.008", "Si -1.975 -0.068 0.876", "F -2.918 -1.002 0.001", "F -2.946 0.788 1.798", "F -1.186 -1.043 1.852", "O 0.267 -2.591 -1.178", "O -1.176 -1.318 -3.115", "O 1.790 2.445 2.136", "O 2.021 -0.277 2.087", "H -2.114 -1.296 -2.871", "H 1.331 2.539 0.445", "H -0.229 -2.949 -0.427", "H 0.689 -1.738 -0.841", "H -0.743 -1.875 -2.417", "H -0.446 0.252 -2.784", "H 1.869 1.461 2.244", "H 1.038 2.700 2.692", "H 1.741 -0.339 1.117", "H 1.312 -0.717 2.579"], "saddle 1": ["O -1.542 2.464 0.299", "Si -0.818 0.997 0.492", "O -1.484 0.451 1.885", "O -0.906 0.025 -0.763", "O 0.799 1.291 0.817", "Si 2.312 0.828 0.646", "F 2.978 1.267 2.059", "F 2.645 -0.734 0.706", "F 3.268 1.672 -0.319", "O -2.279 0.657 -2.955", "O -0.419 -1.992 2.465", "O 1.605 0.088 -1.505", "O -0.582 -2.558 -0.201", "H -0.398 -2.305 1.524", "H -1.133 -0.422 2.196", "H -1.789 0.419 -2.117", "H -3.209 0.477 -2.756", "H 0.511 -1.895 2.719", "H -1.436 2.902 -0.558", "H 0.609 0.014 -1.381", "H 1.728 0.782 -2.170", "H -0.710 -1.601 -0.467", "H 0.251 -2.826 -0.616"], "intermediate 1": ["O 1.940 0.025 0.642", "Si 0.555 0.374 1.444", "O 0.739 1.818 2.181", "O 0.233 -0.700 2.635", "O -0.690 0.400 0.401", "Si -1.284 0.240 -1.121", "F -0.942 1.896 -1.501", "F -1.700 -1.406 -0.860", "F -2.872 0.572 -1.324", "O -0.316 -0.263 -2.389", "O -0.895 -2.830 1.348", "O 1.730 -1.832 -1.333", "O 0.392 3.630 0.172", "H 1.913 -0.695 -0.040", "H 0.689 2.581 1.551", "H -0.182 -1.538 2.308", "H -1.242 -2.371 0.554", "H -1.673 -3.228 1.768", "H 0.118 0.463 -2.863", "H 1.360 -2.669 -1.012", "H 0.993 -1.397 -1.819", "H 1.215 3.878 -0.276", "H -0.080 3.054 -0.467"], "saddle 2": ["O -0.586 -0.790 2.246", "Si -1.163 -1.517 0.890", "O -2.451 -2.441 1.329", "O -0.120 -2.625 0.278", "O -1.509 -0.420 -0.235", "Si -1.453 1.211 -0.693", "F -2.748 1.231 -1.709", "F -1.061 2.854 -0.866", "F -2.219 1.649 0.733", "O 0.551 1.383 1.153", "O 1.506 -1.196 -1.379", "O -0.144 0.845 -1.738", "O 2.950 0.329 0.382", "H -0.137 0.070 2.045", "H -3.135 -2.024 1.873", "H 0.878 -0.449 -1.602", "H 0.626 2.270 1.533", "H 0.529 -2.244 -0.363", "H 2.567 -0.267 -0.307", "H 1.834 -1.540 -2.223", "H 0.269 1.631 -2.123", "H 1.464 1.118 0.878", "H 3.549 0.920 -0.101"], "intermediate 2": ["O -2.426 -1.836 -0.276", "Si -1.261 -1.462 0.836", "O -0.016 -2.520 0.755", "O -1.859 -1.749 2.345", "O -0.793 0.058 0.624", "Si -0.911 1.326 -0.546", "F -2.348 0.711 -1.247", "F -0.912 2.647 -1.628", "F -1.791 2.288 0.549", "O 0.661 2.155 0.271", "O 1.860 -1.349 -0.803", "O 0.159 0.462 -1.616", "O 2.554 0.503 1.056", "H -2.643 -1.064 -0.835", "H 0.727 -2.241 0.163", "H -2.708 -1.340 2.568", "H 0.417 2.691 1.043", "H 2.380 -1.740 -1.519", "H 2.479 -0.232 0.398", "H 1.245 -0.670 -1.220", "H 0.361 0.959 -2.421", "H 1.389 1.525 0.579", "H 3.437 0.880 0.923"], "saddle 3": ["O 0.614 -2.973 0.884", "Si -0.063 -2.059 -0.300", "O 0.925 -2.385 -1.576", "O -1.614 -2.520 -0.569", "O -0.074 -0.478 0.087", "Si -0.928 0.830 -0.855", "F -1.275 1.635 0.617", "F -1.636 2.110 -1.759", "F -0.618 -0.051 -2.308", "O 0.648 1.661 -0.990", "O 1.102 0.248 2.195", "O -2.478 -0.030 -0.765", "O 2.018 2.178 1.071", "H 0.116 -3.087 1.706", "H 0.783 -1.775 -2.318", "H -2.162 -1.686 -0.668", "H 0.554 2.457 -1.530", "H 0.557 -0.091 1.373", "H 1.599 1.192 1.759", "H 2.957 2.054 0.862", "H -2.977 0.246 0.015", "H 0.465 0.512 2.879", "H 1.486 2.013 0.188"], "the products' complex": ["O -0.329 -1.494 2.010", "Si -1.617 -0.907 1.201", "O -2.912 -1.710 1.797", "O -1.443 -1.229 -0.407", "O -1.893 0.682 1.430", "Si 2.254 -0.281 -0.643", "F 3.446 0.790 -0.081", "F 1.097 -1.442 -1.201", "F 3.343 -0.953 -1.667", "O 2.058 -0.927 0.896", "O 1.334 0.993 -1.177", "O 0.047 2.429 0.789", "O -1.149 0.773 -2.316", "H 0.571 -1.328 1.626", "H -3.774 -1.268 1.802", "H -0.540 -1.470 -0.715", "H 0.572 1.999 0.072", "H 0.497 0.802 -1.665", "H 2.614 -0.501 1.566", "H -0.293 3.248 0.398", "H -1.195 1.343 1.168", "H -1.474 0.088 -1.691", "H -1.213 0.361 -3.191"]}, "notes_on_the_results": {"doubts": ["For saddle 1: the surface is so flat that the vibrations don't confirm it as a saddle."]}, "run_times": ["search by a learned potential (OrbMol-v2) plus a model of solvation, 3 runs (11 to 23 atoms): 83 to 1,185 s each on 16 vCPUs (AMD EPYC, Intel Xeon).", "convergence of saddles, with the descents to their ends, by B3LYP-D4 in C-PCM water, in PySCF, 10 runs (23 atoms): 275 to 643 s each on 8 vCPUs (AMD EPYC).", "relaxation of the lowest candidates by B3LYP-D4 in C-PCM water, in PySCF, 4 runs (23 atoms): 297 to 555 s each on 8 vCPUs (AMD EPYC).", "vibrations by B3LYP-D4 in C-PCM water, in PySCF, 8 runs (12 to 23 atoms): 113 to 941 s each on 16 vCPUs (AMD EPYC, Intel Xeon).", "relaxation of the lowest candidates by B3LYP-D4 in C-PCM water, in PySCF, 5 runs (3 to 12 atoms): 16 to 435 s each on 4 vCPUs (AMD EPYC).", "vibrations by B3LYP-D4 in C-PCM water, in PySCF, 4 runs (3 to 11 atoms): 7 to 101 s each on 4 vCPUs (AMD EPYC).", "search by a learned potential (OrbMol-v2) plus a model of solvation, 3 runs (3 to 9 atoms): 10 to 208 s each on 4 vCPUs (AMD EPYC).", "def2-TZVPD single points in PySCF, in four functionals in SMD water, and in ωB97M-V also in C-PCM and a vacuum, 12 runs (3 to 23 atoms): 18 to 1,361 s each on 4 vCPUs (AMD EPYC, Intel Xeon)."]}